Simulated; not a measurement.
{"formula": "KPb2Br5", "space_group": "I4/mcm", "property": "dielectric response", "method": {"name": "r²SCAN perturbation theory for the field, and r²SCAN+rVV10 finite displacements for the vibrations, at 0 K", "program": "dft", "known_error": "In our tests of r²SCAN on salts of Pb or Bi, without spin–orbit coupling, the static permittivity was typically 17% from the measured one and up to 68% (12 crystals), and no electronic permittivity under 10 was compared with a measurement."}, "notes": ["The indices and the reflectance, at normal incidence, hold well below the gap and above the vibrations, and the polarisability is by Clausius and Mossotti's relation. A single permittivity is a mean over directions, and the single index and the reflectance follow from the mean electronic permittivity. The principal indices are listed lowest first, and the birefringence is their spread.", "Tensors have x along a and y in the plane of a and b, and a Born tensor is that of the atom at its site's listed position, with a row for each direction of the field. An element's sites are numbered in the structure's order.", "The listed frequencies are harmonic, at Γ and transverse, with each degenerate set given once. Stability away from Γ wasn't calculated.", "The remaining notes are on the crystal's structure and ground state.", "Without spin–orbit coupling, the gap in r²SCAN+rVV10 of a halide of Tl or Pb is typically about 10% too narrow.", "With spin–orbit coupling a gap in r²SCAN+rVV10 is usually too narrow, so it needn't be nearer the real one than the gap without."], "structure": {"cell": {"a": 8.353, "c": 14.127}, "sites": [["K", "4a", 0, 0, 0.25], ["Pb", "8h", 0.1622, 0.6622, 0], ["Br", "4c", 0, 0, 0], ["Br", "16l", 0.156, 0.656, 0.3596]], "relaxed_in": "r²SCAN+rVV10", "starting_structure": "a calculated one from the Materials Cloud three-dimensional crystals database, as copied in the data set Massive Atomic Diversity"}, "values": {"static_permittivity": 28.5, "electronic_permittivity": 4.62, "ionic_permittivity": 23.8, "refractive_index": 2.15, "principal_refractive_indices": [1.985, 2.228, 2.228], "birefringence": 0.243, "reflectance_below_the_gap": 0.133, "electronic_polarisability_Å3_per_formula_unit": 32.2, "static_permittivity_tensor": [[38.2, 0, 0], [0, 38.2, 0], [0, 0, 8.94]], "electronic_permittivity_tensor": [[4.97, 0, 0], [0, 4.97, 0], [0, 0, 3.94]], "born_charges_e": [{"site": "K", "mean": 1.36, "tensor": [[1.26, 0, 0], [0, 1.26, 0], [0, 0, 1.58]]}, {"site": "Pb", "mean": 3.44, "tensor": [[4.03, 0.06, 0], [0.06, 4.03, 0], [0, 0, 2.25]]}, {"site": "Br1", "mean": -1.9, "tensor": [[-2.58, 0.17, 0], [-0.17, -2.58, 0], [0, 0, -0.55]]}, {"site": "Br2", "mean": -1.59, "tensor": [[-1.69, -0.22, -0.12], [-0.22, -1.69, -0.12], [-0.03, -0.03, -1.38]]}], "infrared_active_frequencies_cm-1": [41, 52, 71, 72, 81, 88, 93, 101, 118, 138, 139], "permittivity_that_each_adds": [17.0, 1.68, 1.28, 0.3, 1.79, 1.07, 0.12, 0.3, 0.05, 0.18, 0.11], "other_optical_frequencies_cm-1": [33, 33, 39, 43, 58, 58, 62, 66, 71, 71, 76, 81, 85, 87, 91, 98, 103, 104, 120, 122, 137, 148], "highest_polar_longitudinal_frequency_cm-1": 155}, "measured": ["Measured on KPb2Br5 (monoclinic, P21/c): refractive index 2.191 (at 630 nm, middle principal value).", "Measured on KPb2Br5 (monoclinic, P21/c): refractive index 2.189 (at 630 nm, least principal value)."], "ground_state": {"method": "r²SCAN+rVV10", "program": "dft", "energy_above_hull_meV_per_atom": 0, "magnetic_order": "none"}, "notes_on_the_results": {"notes": ["Of the 23.8 that the ions add to the mean permittivity, 17.0 comes from the vibration at 41 cm⁻¹ (kinetic energy 51% Br and 43% Pb). The polar vibrations' mean frequency, weighted by what each adds and taken over inverse squares, is 45 cm⁻¹.", "The lowest optical vibration's kinetic energy is 84% Pb and 11% Br, and the highest one's 73% Br and 27% Pb.", "The structure's symmetry forbids piezoelectricity."]}, "run_times": {"this_property": ["r²SCAN+rVV10 finite-difference Γ-point phonons with their ground state (16 atoms, 3×3×3 k-mesh): 45 s on 16 vCPUs (AMD EPYC).", "r²SCAN DFPT permittivity and Born charges with their ground state (16 atoms, 3×3×3 k-mesh, further k-points of its own for the field's response): 9 s on 16 vCPUs (AMD EPYC).", "Together these used 14 vCPU-minutes."]}}